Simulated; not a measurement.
{"material": "amorphous B₂Ba₂O₅ on GaN", "family": "amorphous insulators on GaN and silicon carbide", "design": {"channel": "GaN", "host": "Ba", "guest": "B", "share": 0.5, "nitrogen": 0}, "what": "one periodic stack of amorphous B₂Ba₂O₅ and GaN(0001), with two interfaces", "formula": "Ba26Ga120B26H18N120O74", "method": "Quenched from the melt with the learned potential PET-MAD, and partly relaxed in r²SCAN with the channel's inner planes held. The barriers use this stack's line-up, HSE06 edges for the channel, and dielectric-dependent PBE0 edges for the vibrating glass. The channel is two mirrored halves, whose backs are capped with hydrogen and face each other across a gap.", "check_against_measurements": {"summary": "Barriers for holes were compared with 18 photoemission values from three groups, mostly of simple oxides on GaN. A change of insulator within one group's values was 0.63 eV off, against 1.03 eV for predicting no change, but among the metal oxides alone it was hardly better than predicting no change. Barriers for electrons failed the same check (1.6 eV off, no better than no change), and oxynitrides, the interface's own dipole and the other properties are unchecked.", "properties": {"barrier for holes": {"bar": "missed, with an error in a change of 0.63 eV, where 0.5 was allowed and predicting no change gives 1.03", "least_change_taken_as_resolved": "0.65 eV"}}, "failed": {"barrier for electrons": "an error in a change of 1.63 eV, against a bar of 0.50 and 1.60 for predicting no change"}}, "known_limit": "Against 12 measured cases on GaN and SiC, ten of this method's conduction edges were within about 0.8 eV, as often high as low. MgO's was about 3 eV too low, and that of an oxide of Al and Ti 1.5 eV too high. So a change in the barrier for electrons between insulators was no better than predicting none.", "caveats": ["By our own rule, a cell is partly crystallised if its cations' strongest Bragg peak is over half a perfect crystal's. Glassy ones have 0.15 to 0.4 of it, and some lie between.", "The hybrid's gaps of these glasses can miss those of real films by about 2 eV either way. Silica's is 9.9 eV against a measured 8.9 (Afanas'ev and Stesmans, 2000), and MgO's barriers on GaN are 2.3 eV for holes and 0.1 for electrons, against a measured 1.2 and 2.8 (Supardan and colleagues, 2019)."], "quench_ps": 13.8, "partly_crystallised": false, "strongest_bragg_peak_of_the_cations": 0.137, "barriers_ev": {"electrons": 1.153, "holes": 1.646}, "r2scan_gap_at_one_k_point_ev": 2.049, "largest_force_left_ev_angstrom": 0.235, "structure_from_learned_potential": {"lattice_angstrom": [[9.567, 5.524, 0.0], [-9.567, 5.524, 0.0], [0.0, 0.0, 52.847]], "sites_fractional": [["Ga", 0.0011, 0.5059, 0.5324], ["Ga", 0.171, 0.8345, 0.5314], ["Ga", 0.9981, 0.9912, 0.5323], ["Ga", 0.1641, 0.3306, 0.5347], ["Ga", 0.3366, 0.6639, 0.5301], ["Ga", 0.3331, 0.1665, 0.5301], ["Ga", 0.497, 0.503, 0.5306], ["Ga", 0.6728, 0.8373, 0.5246], ["Ga", 0.5007, 0.0032, 0.5239], ["Ga", 0.667, 0.3385, 0.5305], ["Ga", 0.8309, 0.6596, 0.5306], ["Ga", 0.8325, 0.1683, 0.5346], ["N", 0.1746, 0.6712, 0.5189], ["N", 0.3341, 0.0009, 0.5171], ["N", 0.1631, 0.1629, 0.5199], ["N", 0.3283, 0.4951, 0.5183], ["N", 0.5035, 0.8361, 0.5182], ["N", 0.4986, 0.3365, 0.5191], ["N", 0.6665, 0.6678, 0.5181], ["N", 0.837, 0.0055, 0.5188], ["N", 0.6678, 0.1705, 0.5192], ["N", 0.8331, 0.4974, 0.5175], ["N", 0.0002, 0.8255, 0.5189], ["N", 0.9982, 0.334, 0.5208], ["Ga", 0.1668, 0.667, 0.4822], ["Ga", 0.3311, 0.9998, 0.4805], ["Ga", 0.1656, 0.167, 0.4827], ["Ga", 0.3314, 0.4978, 0.4819], ["Ga", 0.4989, 0.8319, 0.4802], ["Ga", 0.4999, 0.3337, 0.482], ["Ga", 0.6669, 0.6649, 0.481], ["Ga", 0.8365, 0.0035, 0.4816], ["Ga", 0.67, 0.1698, 0.4815], ["Ga", 0.8344, 0.5, 0.4815], ["Ga", 0.0, 0.8323, 0.4822], ["Ga", 0.0007, 0.3341, 0.4835], ["N", 0.0, 0.5, 0.4697], ["N", 0.1667, 0.8333, 0.4697], ["N", 0.0, 0.0, 0.4697], ["N", 0.1667, 0.3333, 0.4697], ["N", 0.3333, 0.6667, 0.4697], ["N", 0.3333, 0.1667, 0.4697], ["N", 0.5, 0.5, 0.4697], ["N", 0.6667, 0.8333, 0.4697], ["N", 0.5, 0.0, 0.4697], ["N", 0.6667, 0.3333, 0.4697], ["N", 0.8333, 0.6667, 0.4697], ["N", 0.8333, 0.1667, 0.4697], ["Ga", 0.0, 0.5, 0.4326], ["Ga", 0.1667, 0.8333, 0.4326], ["Ga", 0.0, 0.0, 0.4326], ["Ga", 0.1667, 0.3333, 0.4326], ["Ga", 0.3333, 0.6667, 0.4326], ["Ga", 0.3333, 0.1667, 0.4326], ["Ga", 0.5, 0.5, 0.4326], ["Ga", 0.6667, 0.8333, 0.4326], ["Ga", 0.5, 0.0, 0.4326], ["Ga", 0.6667, 0.3333, 0.4326], ["Ga", 0.8333, 0.6667, 0.4326], ["Ga", 0.8333, 0.1667, 0.4326], ["N", 0.1667, 0.6667, 0.4205], ["N", 0.3333, 1.0, 0.4205], ["N", 0.1667, 0.1667, 0.4205], ["N", 0.3333, 0.5, 0.4205], ["N", 0.5, 0.8333, 0.4205], ["N", 0.5, 0.3333, 0.4205], ["N", 0.6667, 0.6667, 0.4205], ["N", 0.8333, 1.0, 0.4205], ["N", 0.6667, 0.1667, 0.4205], ["N", 0.8333, 0.5, 0.4205], ["N", 0.0, 0.8333, 0.4205], ["N", 1.0, 0.3333, 0.4205], ["Ga", 0.1667, 0.6667, 0.3835], ["Ga", 0.3333, 1.0, 0.3835], ["Ga", 0.1667, 0.1667, 0.3835], ["Ga", 0.3333, 0.5, 0.3835], ["Ga", 0.5, 0.8333, 0.3835], ["Ga", 0.5, 0.3333, 0.3835], ["Ga", 0.6667, 0.6667, 0.3835], ["Ga", 0.8333, 1.0, 0.3835], ["Ga", 0.6667, 0.1667, 0.3835], ["Ga", 0.8333, 0.5, 0.3835], ["Ga", 0.0, 0.8333, 0.3835], ["Ga", 1.0, 0.3333, 0.3835], ["N", 0.0, 0.5, 0.3714], ["N", 0.1667, 0.8333, 0.3714], ["N", 0.0, 0.0, 0.3714], ["N", 0.1667, 0.3333, 0.3714], ["N", 0.3333, 0.6667, 0.3714], ["N", 0.3333, 0.1667, 0.3714], ["N", 0.5, 0.5, 0.3714], ["N", 0.6667, 0.8333, 0.3714], ["N", 0.5, 0.0, 0.3714], ["N", 0.6667, 0.3333, 0.3714], ["N", 0.8333, 0.6667, 0.3714], ["N", 0.8333, 0.1667, 0.3714], ["Ga", 0.0, 0.5, 0.3343], ["Ga", 0.1667, 0.8333, 0.3343], ["Ga", 0.0, 0.0, 0.3343], ["Ga", 0.1667, 0.3333, 0.3343], ["Ga", 0.3333, 0.6667, 0.3343], ["Ga", 0.3333, 0.1667, 0.3343], ["Ga", 0.5, 0.5, 0.3343], ["Ga", 0.6667, 0.8333, 0.3343], ["Ga", 0.5, 0.0, 0.3343], ["Ga", 0.6667, 0.3333, 0.3343], ["Ga", 0.8333, 0.6667, 0.3343], ["Ga", 0.8333, 0.1667, 0.3343], ["N", 0.1667, 0.6667, 0.3222], ["N", 0.3333, 1.0, 0.3222], ["N", 0.1667, 0.1667, 0.3222], ["N", 0.3333, 0.5, 0.3222], ["N", 0.5, 0.8333, 0.3222], ["N", 0.5, 0.3333, 0.3222], ["N", 0.6667, 0.6667, 0.3222], ["N", 0.8333, 1.0, 0.3222], ["N", 0.6667, 0.1667, 0.3222], ["N", 0.8333, 0.5, 0.3222], ["N", 0.0, 0.8333, 0.3222], ["N", 1.0, 0.3333, 0.3222], ["H", 0.3333, 1.0, 0.3029], ["H", 0.1667, 0.1667, 0.3029], ["H", 0.3333, 0.5, 0.3029], ["H", 0.5, 0.8333, 0.3029], ["H", 0.6667, 0.6667, 0.3029], ["H", 0.6667, 0.1667, 0.3029], ["H", 0.8333, 0.5, 0.3029], ["H", 0.0, 0.8333, 0.3029], ["H", 1.0, 0.3333, 0.3029], ["Ga", 0.0128, 0.4949, 0.9994], ["Ga", 0.1722, 0.8546, 0.0003], ["Ga", 0.0061, 0.0046, 0.9985], ["Ga", 0.1584, 0.3478, 0.0013], ["Ga", 0.3368, 0.666, 0.9987], ["Ga", 0.3178, 0.147, 0.9994], ["Ga", 0.4912, 0.4948, 0.9995], ["Ga", 0.6684, 0.8329, 0.9992], ["Ga", 0.5038, 0.0023, 0.0011], ["Ga", 0.663, 0.3253, 0.9995], ["Ga", 0.8362, 0.6637, 0.9968], ["Ga", 0.8308, 0.1643, 0.0022], ["N", 0.171, 0.6774, 0.0094], ["N", 0.342, 0.0016, 0.0148], ["N", 0.1659, 0.1775, 0.0106], ["N", 0.3319, 0.5019, 0.0132], ["N", 0.5024, 0.8338, 0.0116], ["N", 0.4923, 0.3256, 0.01], ["N", 0.6649, 0.6616, 0.0101], ["N", 0.8346, 0.9972, 0.0128], ["N", 0.6674, 0.166, 0.0134], ["N", 0.837, 0.4953, 0.0096], ["N", 0.9953, 0.8329, 0.0118], ["N", 0.9894, 0.3265, 0.0154], ["Ga", 0.1678, 0.6688, 0.048], ["Ga", 0.3346, 0.0003, 0.0503], ["Ga", 0.1662, 0.168, 0.0484], ["Ga", 0.3336, 0.5005, 0.0495], ["Ga", 0.5007, 0.8334, 0.0486], ["Ga", 0.4986, 0.3319, 0.0481], ["Ga", 0.6671, 0.6664, 0.0479], ["Ga", 0.8338, 0.9993, 0.0491], ["Ga", 0.6669, 0.1668, 0.0497], ["Ga", 0.8342, 0.4995, 0.0477], ["Ga", 0.9985, 0.833, 0.0486], ["Ga", 0.9985, 0.3324, 0.0508], ["N", 0.0, 0.5, 0.0613], ["N", 0.1667, 0.8333, 0.0613], ["N", 0.0, 0.0, 0.0613], ["N", 0.1667, 0.3333, 0.0613], ["N", 0.3333, 0.6667, 0.0613], ["N", 0.3333, 0.1667, 0.0613], ["N", 0.5, 0.5, 0.0613], ["N", 0.6667, 0.8333, 0.0613], ["N", 0.5, 0.0, 0.0613], ["N", 0.6667, 0.3333, 0.0613], ["N", 0.8333, 0.6667, 0.0613], ["N", 0.8333, 0.1667, 0.0613], ["Ga", 0.0, 0.5, 0.0983], ["Ga", 0.1667, 0.8333, 0.0983], ["Ga", 0.0, 0.0, 0.0983], ["Ga", 0.1667, 0.3333, 0.0983], ["Ga", 0.3333, 0.6667, 0.0983], ["Ga", 0.3333, 0.1667, 0.0983], ["Ga", 0.5, 0.5, 0.0983], ["Ga", 0.6667, 0.8333, 0.0983], ["Ga", 0.5, 0.0, 0.0983], ["Ga", 0.6667, 0.3333, 0.0983], ["Ga", 0.8333, 0.6667, 0.0983], ["Ga", 0.8333, 0.1667, 0.0983], ["N", 0.1667, 0.6667, 0.1104], ["N", 0.3333, 1.0, 0.1104], ["N", 0.1667, 0.1667, 0.1104], ["N", 0.3333, 0.5, 0.1104], ["N", 0.5, 0.8333, 0.1104], ["N", 0.5, 0.3333, 0.1104], ["N", 0.6667, 0.6667, 0.1104], ["N", 0.8333, 1.0, 0.1104], ["N", 0.6667, 0.1667, 0.1104], ["N", 0.8333, 0.5, 0.1104], ["N", 0.0, 0.8333, 0.1104], ["N", 1.0, 0.3333, 0.1104], ["Ga", 0.1667, 0.6667, 0.1474], ["Ga", 0.3333, 1.0, 0.1474], ["Ga", 0.1667, 0.1667, 0.1474], ["Ga", 0.3333, 0.5, 0.1474], ["Ga", 0.5, 0.8333, 0.1474], ["Ga", 0.5, 0.3333, 0.1474], ["Ga", 0.6667, 0.6667, 0.1474], ["Ga", 0.8333, 1.0, 0.1474], ["Ga", 0.6667, 0.1667, 0.1474], ["Ga", 0.8333, 0.5, 0.1474], ["Ga", 0.0, 0.8333, 0.1474], ["Ga", 1.0, 0.3333, 0.1474], ["N", 0.0, 0.5, 0.1595], ["N", 0.1667, 0.8333, 0.1595], ["N", 0.0, 0.0, 0.1595], ["N", 0.1667, 0.3333, 0.1595], ["N", 0.3333, 0.6667, 0.1595], ["N", 0.3333, 0.1667, 0.1595], ["N", 0.5, 0.5, 0.1595], ["N", 0.6667, 0.8333, 0.1595], ["N", 0.5, 0.0, 0.1595], ["N", 0.6667, 0.3333, 0.1595], ["N", 0.8333, 0.6667, 0.1595], ["N", 0.8333, 0.1667, 0.1595], ["Ga", 0.0, 0.5, 0.1966], ["Ga", 0.1667, 0.8333, 0.1966], ["Ga", 0.0, 0.0, 0.1966], ["Ga", 0.1667, 0.3333, 0.1966], ["Ga", 0.3333, 0.6667, 0.1966], ["Ga", 0.3333, 0.1667, 0.1966], ["Ga", 0.5, 0.5, 0.1966], ["Ga", 0.6667, 0.8333, 0.1966], ["Ga", 0.5, 0.0, 0.1966], ["Ga", 0.6667, 0.3333, 0.1966], ["Ga", 0.8333, 0.6667, 0.1966], ["Ga", 0.8333, 0.1667, 0.1966], ["N", 0.1667, 0.6667, 0.2087], ["N", 0.3333, 1.0, 0.2087], ["N", 0.1667, 0.1667, 0.2087], ["N", 0.3333, 0.5, 0.2087], ["N", 0.5, 0.8333, 0.2087], ["N", 0.5, 0.3333, 0.2087], ["N", 0.6667, 0.6667, 0.2087], ["N", 0.8333, 1.0, 0.2087], ["N", 0.6667, 0.1667, 0.2087], ["N", 0.8333, 0.5, 0.2087], ["N", 0.0, 0.8333, 0.2087], ["N", 1.0, 0.3333, 0.2087], ["H", 0.3333, 1.0, 0.228], ["H", 0.1667, 0.1667, 0.228], ["H", 0.3333, 0.5, 0.228], ["H", 0.5, 0.8333, 0.228], ["H", 0.6667, 0.6667, 0.228], ["H", 0.6667, 0.1667, 0.228], ["H", 0.8333, 0.5, 0.228], ["H", 0.0, 0.8333, 0.228], ["H", 1.0, 0.3333, 0.228], ["O", 0.2797, 0.7853, 0.752], ["Ba", 0.2363, 0.9413, 0.6461], ["O", 0.0212, 0.5233, 0.9072], ["O", 0.1711, 0.8415, 0.8586], ["B", 0.7323, 0.4854, 0.5772], ["B", 0.5196, 0.965, 0.6689], ["Ba", 0.2058, 0.7199, 0.7063], ["O", 0.4513, 0.0629, 0.8297], ["B", 0.5619, 0.5743, 0.6934], ["O", 0.129, 0.4694, 0.6512], ["O", 0.963, 0.9387, 0.5646], ["Ba", 0.8193, 0.2221, 0.6719], ["O", 0.6694, 0.1107, 0.8066], ["Ba", 0.9148, 0.6186, 0.866], ["O", 0.6665, 0.3547, 0.5652], ["O", 0.7065, 0.6588, 0.6924], ["Ba", 0.7967, 0.5754, 0.6525], ["B", 0.9083, 0.9227, 0.6551], ["B", 0.5582, 0.0828, 0.8176], ["Ba", 0.7449, 0.9041, 0.7108], ["O", 0.0185, 0.9288, 0.6705], ["O", 0.7099, 0.8906, 0.9646], ["O", 0.5849, 0.1467, 0.928], ["O", 0.328, 0.3086, 0.8303], ["O", 0.882, 0.8449, 0.6334], ["O", 0.478, 0.6206, 0.6829], ["O", 0.0138, 0.5649, 0.5644], ["O", 0.3443, 0.5227, 0.9291], ["Ba", 0.2798, 0.3564, 0.6787], ["B", 0.0629, 0.5545, 0.654], ["O", 0.5643, 0.3701, 0.8845], ["O", 0.3802, 0.8697, 0.6728], ["O", 0.3867, 0.6795, 0.5637], ["O", 0.0469, 0.5312, 0.8321], ["O", 0.2874, 0.6207, 0.8138], ["O", 0.8296, 0.1434, 0.9663], ["O", 0.9918, 0.5364, 0.6759], ["B", 0.7588, 0.7752, 0.8997], ["O", 0.6215, 0.7251, 0.9021], ["O", 0.0944, 0.2122, 0.813], ["O", 0.6366, 0.3072, 0.665], ["O", 0.5436, 0.2717, 0.7531], ["Ba", 0.6529, 0.4867, 0.9344], ["O", 0.5052, 0.4448, 0.7053], ["B", 0.4456, 0.6115, 0.5768], ["O", 0.6207, 0.605, 0.7708], ["Ba", 0.4644, 0.1403, 0.7075], ["B", 0.1958, 0.2855, 0.8301], ["B", 0.0775, 0.9852, 0.695], ["O", 0.509, 0.0278, 0.9666], ["Ba", 0.0488, 0.3189, 0.9339], ["O", 0.0771, 0.6448, 0.6353], ["O", 0.4922, 0.5314, 0.5648], ["Ba", 0.3772, 0.6311, 0.7674], ["Ba", 0.0237, 0.8721, 0.9373], ["O", 0.1148, 0.4466, 0.9749], ["O", 0.3436, 0.143, 0.5642], ["O", 0.6026, 0.0202, 0.6904], ["Ba", 0.5005, 0.8489, 0.9296], ["Ba", 0.8916, 0.2459, 0.8354], ["O", 0.1591, 0.2638, 0.8959], ["O", 0.3755, 0.03, 0.7534], ["O", 0.2287, 0.0237, 0.6013], ["O", 0.3982, 0.6666, 0.9659], ["B", 0.8601, 0.0306, 0.8813], ["O", 0.1731, 0.8839, 0.7787], ["Ba", 0.074, 0.0131, 0.7543], ["B", 0.2731, 0.8936, 0.7628], ["Ba", 0.5838, 0.7616, 0.6414], ["B", 0.1083, 0.6385, 0.9173], ["B", 0.2606, 0.0175, 0.5768], ["O", 0.1676, 0.3302, 0.569], ["O", 0.3446, 0.1868, 0.7807], ["O", 0.197, 0.9979, 0.9757], ["O", 0.5191, 0.4186, 0.6457], ["O", 0.6444, 0.5267, 0.849], ["O", 0.6362, 0.2847, 0.9651], ["Ba", 0.7007, 0.2177, 0.6033], ["B", 0.1691, 0.5788, 0.8234], ["O", 0.8514, 0.6639, 0.9626], ["O", 0.385, 0.1932, 0.664], ["O", 0.9834, 0.1089, 0.8661], ["O", 0.3811, 0.852, 0.8795], ["O", 0.1901, 0.7582, 0.9257], ["Ba", 0.4147, 0.4944, 0.8806], ["B", 0.2754, 0.8441, 0.8691], ["O", 0.1709, 0.948, 0.7037], ["O", 0.4426, 0.613, 0.6024], ["O", 0.2145, 0.8878, 0.5652], ["O", 0.7982, 0.1414, 0.568], ["B", 0.5789, 0.1532, 0.9534], ["O", 0.7142, 0.3557, 0.8527], ["Ba", 0.1646, 0.5436, 0.5949], ["O", 0.8569, 0.9197, 0.8939], ["B", 0.5154, 0.3074, 0.6581], ["O", 0.5733, 0.0022, 0.6447], ["O", 0.9448, 0.3003, 0.6253], ["O", 0.8256, 0.6994, 0.9032], ["B", 0.0745, 0.3482, 0.6357], ["O", 0.7485, 0.4873, 0.6026], ["O", 0.9618, 0.03, 0.964], ["B", 0.8305, 0.0189, 0.9647], ["Ba", 0.5526, 0.4047, 0.8049], ["Ba", 0.2083, 0.033, 0.8193], ["O", 0.1575, 0.3325, 0.8532], ["Ba", 0.9797, 0.1091, 0.5961], ["B", 0.6899, 0.7367, 0.7594], ["Ba", 0.3829, 0.3369, 0.6016], ["O", 0.7676, 0.074, 0.8806], ["O", 0.6158, 0.8016, 0.7531], ["O", 0.1595, 0.2959, 0.6311], ["B", 0.424, 0.1674, 0.7636], ["B", 0.1028, 0.2337, 0.8733], ["B", 0.0401, 0.3691, 0.7257], ["Ba", 0.9798, 0.7568, 0.593], ["B", 0.3925, 0.5528, 0.953], ["O", 0.9135, 0.2839, 0.7213], ["B", 0.6356, 0.4149, 0.8619], ["Ba", 0.5704, 0.1356, 0.8822], ["O", 0.1687, 0.4581, 0.7284], ["Ba", 0.7168, 0.5159, 0.7341], ["O", 0.7749, 0.6075, 0.5636], ["O", 0.8329, 0.9825, 0.662], ["O", 0.4528, 0.4805, 0.9646], ["O", 0.825, 0.7896, 0.75], ["O", 0.042, 0.0698, 0.7076]]}, "structure_after_r2scan": {"lattice_angstrom": [[9.567, 5.524, 0.0], [-9.567, 5.524, 0.0], [0.0, 0.0, 52.847]], "sites_fractional": [["Ga", 0.9981, 0.5056, 0.533], ["Ga", 0.1691, 0.8363, 0.532], ["Ga", 0.9956, 0.9926, 0.5327], ["Ga", 0.1635, 0.3323, 0.5351], ["Ga", 0.3362, 0.6648, 0.5302], ["Ga", 0.3319, 0.1675, 0.5306], ["Ga", 0.4957, 0.5033, 0.5309], ["Ga", 0.6723, 0.8381, 0.5252], ["Ga", 0.5008, 0.004, 0.5242], ["Ga", 0.6654, 0.3402, 0.5305], ["Ga", 0.8293, 0.6609, 0.5306], ["Ga", 0.8329, 0.1694, 0.5342], ["N", 0.1729, 0.6722, 0.5197], ["N", 0.3333, 0.0014, 0.5177], ["N", 0.1623, 0.164, 0.5201], ["N", 0.328, 0.4964, 0.5184], ["N", 0.5027, 0.8366, 0.5182], ["N", 0.4966, 0.3367, 0.519], ["N", 0.6649, 0.6681, 0.5182], ["N", 0.8357, 0.006, 0.5186], ["N", 0.6672, 0.1722, 0.5193], ["N", 0.8318, 0.499, 0.5176], ["N", 0.9989, 0.8272, 0.5191], ["N", 0.9984, 0.336, 0.5208], ["Ga", 0.1665, 0.6671, 0.4826], ["Ga", 0.3309, 0.9999, 0.4809], ["Ga", 0.1654, 0.1672, 0.483], ["Ga", 0.3313, 0.4977, 0.4821], ["Ga", 0.499, 0.832, 0.4804], ["Ga", 0.4994, 0.3337, 0.482], ["Ga", 0.6666, 0.6651, 0.4811], ["Ga", 0.8362, 0.0033, 0.4816], ["Ga", 0.6699, 0.17, 0.4816], ["Ga", 0.8343, 0.5001, 0.4816], ["Ga", 0.9998, 0.8325, 0.4823], ["Ga", 0.0009, 0.3345, 0.4835], ["N", 0.0, 0.5, 0.4697], ["N", 0.1667, 0.8333, 0.4697], ["N", 0.0, 0.0, 0.4697], ["N", 0.1667, 0.3333, 0.4697], ["N", 0.3333, 0.6667, 0.4697], ["N", 0.3333, 0.1667, 0.4697], ["N", 0.5, 0.5, 0.4697], ["N", 0.6667, 0.8333, 0.4697], ["N", 0.5, 0.0, 0.4697], ["N", 0.6667, 0.3333, 0.4697], ["N", 0.8333, 0.6667, 0.4697], ["N", 0.8333, 0.1667, 0.4697], ["Ga", 0.0, 0.5, 0.4326], ["Ga", 0.1667, 0.8333, 0.4326], ["Ga", 0.0, 0.0, 0.4326], ["Ga", 0.1667, 0.3333, 0.4326], ["Ga", 0.3333, 0.6667, 0.4326], ["Ga", 0.3333, 0.1667, 0.4326], ["Ga", 0.5, 0.5, 0.4326], ["Ga", 0.6667, 0.8333, 0.4326], ["Ga", 0.5, 0.0, 0.4326], ["Ga", 0.6667, 0.3333, 0.4326], ["Ga", 0.8333, 0.6667, 0.4326], ["Ga", 0.8333, 0.1667, 0.4326], ["N", 0.1667, 0.6667, 0.4205], ["N", 0.3333, 1.0, 0.4205], ["N", 0.1667, 0.1667, 0.4205], ["N", 0.3333, 0.5, 0.4205], ["N", 0.5, 0.8333, 0.4205], ["N", 0.5, 0.3333, 0.4205], ["N", 0.6667, 0.6667, 0.4205], ["N", 0.8333, 1.0, 0.4205], ["N", 0.6667, 0.1667, 0.4205], ["N", 0.8333, 0.5, 0.4205], ["N", 0.0, 0.8333, 0.4205], ["N", 1.0, 0.3333, 0.4205], ["Ga", 0.1667, 0.6667, 0.3835], ["Ga", 0.3333, 1.0, 0.3835], ["Ga", 0.1667, 0.1667, 0.3835], ["Ga", 0.3333, 0.5, 0.3835], ["Ga", 0.5, 0.8333, 0.3835], ["Ga", 0.5, 0.3333, 0.3835], ["Ga", 0.6667, 0.6667, 0.3835], ["Ga", 0.8333, 1.0, 0.3835], ["Ga", 0.6667, 0.1667, 0.3835], ["Ga", 0.8333, 0.5, 0.3835], ["Ga", 0.0, 0.8333, 0.3835], ["Ga", 1.0, 0.3333, 0.3835], ["N", 0.0, 0.5, 0.3714], ["N", 0.1667, 0.8333, 0.3714], ["N", 0.0, 0.0, 0.3714], ["N", 0.1667, 0.3333, 0.3714], ["N", 0.3333, 0.6667, 0.3714], ["N", 0.3333, 0.1667, 0.3714], ["N", 0.5, 0.5, 0.3714], ["N", 0.6667, 0.8333, 0.3714], ["N", 0.5, 0.0, 0.3714], ["N", 0.6667, 0.3333, 0.3714], ["N", 0.8333, 0.6667, 0.3714], ["N", 0.8333, 0.1667, 0.3714], ["Ga", 0.0, 0.5, 0.3343], ["Ga", 0.1667, 0.8333, 0.3343], ["Ga", 0.0, 0.0, 0.3343], ["Ga", 0.1667, 0.3333, 0.3343], ["Ga", 0.3333, 0.6667, 0.3343], ["Ga", 0.3333, 0.1667, 0.3343], ["Ga", 0.5, 0.5, 0.3343], ["Ga", 0.6667, 0.8333, 0.3343], ["Ga", 0.5, 0.0, 0.3343], ["Ga", 0.6667, 0.3333, 0.3343], ["Ga", 0.8333, 0.6667, 0.3343], ["Ga", 0.8333, 0.1667, 0.3343], ["N", 0.1667, 0.6667, 0.3222], ["N", 0.3333, 1.0, 0.3222], ["N", 0.1667, 0.1667, 0.3222], ["N", 0.3333, 0.5, 0.3222], ["N", 0.5, 0.8333, 0.3222], ["N", 0.5, 0.3333, 0.3222], ["N", 0.6667, 0.6667, 0.3222], ["N", 0.8333, 1.0, 0.3222], ["N", 0.6667, 0.1667, 0.3222], ["N", 0.8333, 0.5, 0.3222], ["N", 0.0, 0.8333, 0.3222], ["N", 1.0, 0.3333, 0.3222], ["H", 0.3333, 1.0, 0.3029], ["H", 0.1667, 0.1667, 0.3029], ["H", 0.3333, 0.5, 0.3029], ["H", 0.5, 0.8333, 0.3029], ["H", 0.6667, 0.6667, 0.3029], ["H", 0.6667, 0.1667, 0.3029], ["H", 0.8333, 0.5, 0.3029], ["H", 0.0, 0.8333, 0.3029], ["H", 1.0, 0.3333, 0.3029], ["Ga", 0.0138, 0.4945, 0.9997], ["Ga", 0.1743, 0.8541, 0.0003], ["Ga", 0.0058, 0.0032, 0.9992], ["Ga", 0.1597, 0.3466, 0.0016], ["Ga", 0.3383, 0.6649, 0.9983], ["Ga", 0.3195, 0.1467, 0.9993], ["Ga", 0.4935, 0.4946, 0.9993], ["Ga", 0.6697, 0.8326, 0.9997], ["Ga", 0.5044, 0.0011, 0.0011], ["Ga", 0.6641, 0.3239, 0.9996], ["Ga", 0.8388, 0.6641, 0.9966], ["Ga", 0.8322, 0.1637, 0.0025], ["N", 0.1728, 0.6768, 0.0094], ["N", 0.3436, 0.0016, 0.0149], ["N", 0.1669, 0.1759, 0.0107], ["N", 0.3339, 0.5012, 0.0131], ["N", 0.5032, 0.8327, 0.0116], ["N", 0.4939, 0.3253, 0.01], ["N", 0.6671, 0.6615, 0.0101], ["N", 0.8355, 0.9971, 0.0132], ["N", 0.6685, 0.1648, 0.0135], ["N", 0.8378, 0.4947, 0.0096], ["N", 0.9976, 0.8329, 0.0119], ["N", 0.9908, 0.3262, 0.0156], ["Ga", 0.1683, 0.669, 0.048], ["Ga", 0.3349, 0.0003, 0.0504], ["Ga", 0.1664, 0.1681, 0.0485], ["Ga", 0.3339, 0.5006, 0.0494], ["Ga", 0.5005, 0.8334, 0.0486], ["Ga", 0.4985, 0.3317, 0.048], ["Ga", 0.6673, 0.6662, 0.0479], ["Ga", 0.8338, 0.9995, 0.0494], ["Ga", 0.6669, 0.1665, 0.0497], ["Ga", 0.8343, 0.4995, 0.0477], ["Ga", 0.9987, 0.8329, 0.0487], ["Ga", 0.9986, 0.3323, 0.0509], ["N", 0.0, 0.5, 0.0613], ["N", 0.1667, 0.8333, 0.0613], ["N", 0.0, 0.0, 0.0613], ["N", 0.1667, 0.3333, 0.0613], ["N", 0.3333, 0.6667, 0.0613], ["N", 0.3333, 0.1667, 0.0613], ["N", 0.5, 0.5, 0.0613], ["N", 0.6667, 0.8333, 0.0613], ["N", 0.5, 0.0, 0.0613], ["N", 0.6667, 0.3333, 0.0613], ["N", 0.8333, 0.6667, 0.0613], ["N", 0.8333, 0.1667, 0.0613], ["Ga", 0.0, 0.5, 0.0983], ["Ga", 0.1667, 0.8333, 0.0983], ["Ga", 0.0, 0.0, 0.0983], ["Ga", 0.1667, 0.3333, 0.0983], ["Ga", 0.3333, 0.6667, 0.0983], ["Ga", 0.3333, 0.1667, 0.0983], ["Ga", 0.5, 0.5, 0.0983], ["Ga", 0.6667, 0.8333, 0.0983], ["Ga", 0.5, 0.0, 0.0983], ["Ga", 0.6667, 0.3333, 0.0983], ["Ga", 0.8333, 0.6667, 0.0983], ["Ga", 0.8333, 0.1667, 0.0983], ["N", 0.1667, 0.6667, 0.1104], ["N", 0.3333, 1.0, 0.1104], ["N", 0.1667, 0.1667, 0.1104], ["N", 0.3333, 0.5, 0.1104], ["N", 0.5, 0.8333, 0.1104], ["N", 0.5, 0.3333, 0.1104], ["N", 0.6667, 0.6667, 0.1104], ["N", 0.8333, 1.0, 0.1104], ["N", 0.6667, 0.1667, 0.1104], ["N", 0.8333, 0.5, 0.1104], ["N", 0.0, 0.8333, 0.1104], ["N", 1.0, 0.3333, 0.1104], ["Ga", 0.1667, 0.6667, 0.1474], ["Ga", 0.3333, 1.0, 0.1474], ["Ga", 0.1667, 0.1667, 0.1474], ["Ga", 0.3333, 0.5, 0.1474], ["Ga", 0.5, 0.8333, 0.1474], ["Ga", 0.5, 0.3333, 0.1474], ["Ga", 0.6667, 0.6667, 0.1474], ["Ga", 0.8333, 1.0, 0.1474], ["Ga", 0.6667, 0.1667, 0.1474], ["Ga", 0.8333, 0.5, 0.1474], ["Ga", 0.0, 0.8333, 0.1474], ["Ga", 1.0, 0.3333, 0.1474], ["N", 0.0, 0.5, 0.1595], ["N", 0.1667, 0.8333, 0.1595], ["N", 0.0, 0.0, 0.1595], ["N", 0.1667, 0.3333, 0.1595], ["N", 0.3333, 0.6667, 0.1595], ["N", 0.3333, 0.1667, 0.1595], ["N", 0.5, 0.5, 0.1595], ["N", 0.6667, 0.8333, 0.1595], ["N", 0.5, 0.0, 0.1595], ["N", 0.6667, 0.3333, 0.1595], ["N", 0.8333, 0.6667, 0.1595], ["N", 0.8333, 0.1667, 0.1595], ["Ga", 0.0, 0.5, 0.1966], ["Ga", 0.1667, 0.8333, 0.1966], ["Ga", 0.0, 0.0, 0.1966], ["Ga", 0.1667, 0.3333, 0.1966], ["Ga", 0.3333, 0.6667, 0.1966], ["Ga", 0.3333, 0.1667, 0.1966], ["Ga", 0.5, 0.5, 0.1966], ["Ga", 0.6667, 0.8333, 0.1966], ["Ga", 0.5, 0.0, 0.1966], ["Ga", 0.6667, 0.3333, 0.1966], ["Ga", 0.8333, 0.6667, 0.1966], ["Ga", 0.8333, 0.1667, 0.1966], ["N", 0.1667, 0.6667, 0.2087], ["N", 0.3333, 1.0, 0.2087], ["N", 0.1667, 0.1667, 0.2087], ["N", 0.3333, 0.5, 0.2087], ["N", 0.5, 0.8333, 0.2087], ["N", 0.5, 0.3333, 0.2087], ["N", 0.6667, 0.6667, 0.2087], ["N", 0.8333, 1.0, 0.2087], ["N", 0.6667, 0.1667, 0.2087], ["N", 0.8333, 0.5, 0.2087], ["N", 0.0, 0.8333, 0.2087], ["N", 1.0, 0.3333, 0.2087], ["H", 0.3333, 1.0, 0.228], ["H", 0.1667, 0.1667, 0.228], ["H", 0.3333, 0.5, 0.228], ["H", 0.5, 0.8333, 0.228], ["H", 0.6667, 0.6667, 0.228], ["H", 0.6667, 0.1667, 0.228], ["H", 0.8333, 0.5, 0.228], ["H", 0.0, 0.8333, 0.228], ["H", 1.0, 0.3333, 0.228], ["O", 0.2875, 0.7959, 0.7459], ["Ba", 0.2478, 0.9557, 0.6448], ["O", 0.06, 0.539, 0.9047], ["O", 0.2027, 0.816, 0.8552], ["B", 0.7205, 0.4907, 0.5772], ["B", 0.5292, 0.9835, 0.6621], ["Ba", 0.2536, 0.7196, 0.6991], ["O", 0.4798, 0.076, 0.828], ["B", 0.5243, 0.5879, 0.6977], ["O", 0.133, 0.4876, 0.6508], ["O", 0.9538, 0.9416, 0.565], ["Ba", 0.8099, 0.2431, 0.67], ["O", 0.7013, 0.1393, 0.8045], ["Ba", 0.932, 0.6043, 0.864], ["O", 0.6573, 0.3608, 0.565], ["O", 0.6665, 0.6768, 0.6931], ["Ba", 0.8041, 0.6093, 0.657], ["B", 0.9102, 0.9437, 0.6565], ["B", 0.5881, 0.1057, 0.8153], ["Ba", 0.7567, 0.9359, 0.7116], ["O", 0.0107, 0.9201, 0.6706], ["O", 0.714, 0.8902, 0.9654], ["O", 0.593, 0.1427, 0.928], ["O", 0.3202, 0.2717, 0.8353], ["O", 0.8598, 0.86, 0.6354], ["O", 0.4267, 0.6214, 0.6887], ["O", 0.9992, 0.5547, 0.5653], ["O", 0.3358, 0.512, 0.9298], ["Ba", 0.2528, 0.34, 0.6815], ["B", 0.0591, 0.5655, 0.6535], ["O", 0.5598, 0.3538, 0.8843], ["O", 0.4059, 0.8575, 0.659], ["O", 0.3865, 0.6809, 0.564], ["O", 0.0636, 0.4966, 0.8318], ["O", 0.2867, 0.562, 0.8083], ["O", 0.8364, 0.143, 0.9666], ["O", 0.9903, 0.545, 0.6757], ["B", 0.7605, 0.752, 0.903], ["O", 0.6218, 0.6769, 0.9063], ["O", 0.083, 0.1595, 0.8194], ["O", 0.6352, 0.3518, 0.673], ["O", 0.5335, 0.2825, 0.7532], ["Ba", 0.6653, 0.4813, 0.9338], ["O", 0.4772, 0.4646, 0.711], ["B", 0.4406, 0.6085, 0.5769], ["O", 0.6144, 0.621, 0.7707], ["Ba", 0.4602, 0.1473, 0.7069], ["B", 0.1851, 0.2389, 0.8358], ["B", 0.0953, 0.9759, 0.693], ["O", 0.5131, 0.0227, 0.9665], ["Ba", 0.0538, 0.3245, 0.9343], ["O", 0.0694, 0.6557, 0.635], ["O", 0.4886, 0.529, 0.5651], ["Ba", 0.3723, 0.6274, 0.7604], ["Ba", 0.0385, 0.8797, 0.9367], ["O", 0.1177, 0.4469, 0.9753], ["O", 0.3366, 0.1438, 0.565], ["O", 0.5844, 0.0207, 0.6866], ["Ba", 0.5269, 0.8476, 0.9292], ["Ba", 0.8886, 0.2168, 0.8409], ["O", 0.1545, 0.2197, 0.9017], ["O", 0.376, 0.0386, 0.7521], ["O", 0.2076, 0.0285, 0.6012], ["O", 0.4026, 0.6647, 0.9656], ["B", 0.8382, 0.0036, 0.8879], ["O", 0.1719, 0.8753, 0.7751], ["Ba", 0.0673, 0.0155, 0.7577], ["B", 0.2738, 0.8954, 0.7584], ["Ba", 0.5482, 0.7261, 0.6448], ["B", 0.1455, 0.6566, 0.9143], ["B", 0.2463, 0.0197, 0.5772], ["O", 0.1666, 0.3364, 0.5694], ["O", 0.3339, 0.1831, 0.7809], ["O", 0.2033, 0.997, 0.9754], ["O", 0.5212, 0.4577, 0.6498], ["O", 0.6633, 0.4969, 0.8471], ["O", 0.6393, 0.2796, 0.9653], ["Ba", 0.7119, 0.2344, 0.6014], ["B", 0.1762, 0.531, 0.8202], ["O", 0.86, 0.6657, 0.9625], ["O", 0.3901, 0.2189, 0.6626], ["O", 0.9644, 0.072, 0.8735], ["O", 0.3971, 0.7947, 0.8757], ["O", 0.2224, 0.778, 0.9226], ["Ba", 0.4034, 0.4672, 0.8832], ["B", 0.2991, 0.8012, 0.8651], ["O", 0.1968, 0.9399, 0.6951], ["O", 0.4336, 0.6066, 0.6026], ["O", 0.2014, 0.8882, 0.5662], ["O", 0.8006, 0.144, 0.5677], ["B", 0.5836, 0.1482, 0.9535], ["O", 0.7389, 0.3396, 0.861], ["Ba", 0.1631, 0.5523, 0.5948], ["O", 0.8282, 0.9031, 0.9047], ["B", 0.5176, 0.344, 0.6615], ["O", 0.5928, 0.0686, 0.6416], ["O", 0.952, 0.3168, 0.625], ["O", 0.8487, 0.6994, 0.9009], ["B", 0.0803, 0.3639, 0.6359], ["O", 0.7276, 0.4918, 0.6029], ["O", 0.9651, 0.0257, 0.9647], ["B", 0.8359, 0.0178, 0.9649], ["Ba", 0.5227, 0.4179, 0.8051], ["Ba", 0.2237, 0.0083, 0.8182], ["O", 0.1474, 0.2864, 0.859], ["Ba", 0.9829, 0.1169, 0.5969], ["B", 0.6855, 0.7522, 0.7589], ["Ba", 0.3885, 0.343, 0.6038], ["O", 0.7446, 0.0434, 0.8839], ["O", 0.6138, 0.8186, 0.7521], ["O", 0.1646, 0.3097, 0.6326], ["B", 0.4165, 0.1723, 0.7631], ["B", 0.0925, 0.1901, 0.8795], ["B", 0.0218, 0.3474, 0.7232], ["Ba", 0.9644, 0.76, 0.5944], ["B", 0.3936, 0.5485, 0.953], ["O", 0.9003, 0.2474, 0.7193], ["B", 0.6487, 0.3953, 0.8637], ["Ba", 0.5484, 0.1121, 0.8829], ["O", 0.1468, 0.4449, 0.7255], ["Ba", 0.7013, 0.5261, 0.7339], ["O", 0.7723, 0.6142, 0.5637], ["O", 0.8704, 0.0332, 0.665], ["O", 0.4581, 0.4795, 0.9643], ["O", 0.8215, 0.8027, 0.7502], ["O", 0.077, 0.0605, 0.7094]]}, "definitions": "The barrier for holes is the channel's valence edge less the insulator's, and that for electrons is the insulator's conduction edge less the channel's. By our own rule, the glass's valence edge passes over one filled level for every 20 anions, which in oxides usually puts it 0.2 to 0.7 eV under the highest, and with nitrogen can put it further. Its conduction edge passes over up to as many empty levels that are spread over fewer than ten atoms.", "run_times": ["r²SCAN and HSE06 on the channel's crystal (4 atoms): 11 s on 16 vCPUs (Intel Xeon).", "melt, quench and vibrations of the glass with PET-MAD, 6 runs (108 atoms): 2,261 to 2,433 s each on 4 vCPUs (AMD EPYC).", "r²SCAN relaxation of the glass in the DFT code, 6 runs (108 atoms): 517 to 604 s each on 16 vCPUs (AMD EPYC).", "levels of the glass in the DFT code, once with HSE06 and twice with dielectric-dependent PBE0, 6 runs (108 atoms): 249 to 600 s each on 16 vCPUs (AMD EPYC, Intel Xeon).", "melt and quench of the insulator on the channel with PET-MAD, 10 runs (294 atoms): 1,033 to 1,606 s each on 16 vCPUs (AMD EPYC).", "r²SCAN relaxation of the stack in the DFT code, 10 runs (384 atoms): 572 to 1,933 s each on 16 vCPUs (AMD EPYC, Intel Xeon)."]}